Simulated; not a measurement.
{"formula": "Sr2Pd4Sb3", "space_group": "Cmce", "property": "optical response and colour of a metal", "method": {"name": "r²SCAN", "program": "dft", "known_error": "In our tests on 21 metals, its reflectance near 633 nm missed the measured one by 4 percentage points in the median, but by 19 to 28 in copper, TiN and AuAl₂, and in an earlier test by 38 in VN."}, "notes": ["The spectrum is that of independent particles, without local fields or spin–orbit coupling. The free electrons' damping isn't calculated, but taken as 0.1 eV. The transitions between bands are smeared by 0.1 eV, and their lifetimes, which would smooth peaks and dips, are left out.", "A reflectance is a flat surface's at normal incidence, and the colour is that of its mirror reflection in daylight. They and ε are means over polarisations. The film is free-standing and has that mean ε, and the sunlight is AM1.5G. The sphere is far smaller than the wavelength, and a value for a range is a mean over photon energy.", "The lowest plasmon is taken as the first energy at which ε₁ rises through zero with an ε₂ under 2, or under 5 if that zero is sharp. The strongest peak of energy loss can lie far higher. Over 8 eV ε₁ often grazes zero, so the plasmon can be many eV wide, and another zero could have counted. Its energy hasn't been tested against measurement."], "structure": {"cell": {"a": 6.422, "b": 16.404, "c": 7.554}, "sites": [["Sr", "8f", 0, 0.1025, 0.4124], ["Pd", "8e", 0.25, 0.4281, 0.25], ["Pd", "8f", 0, 0.1721, 0.0062], ["Sb", "4a", 0, 0, 0], ["Sb", "8e", 0.25, 0.2603, 0.25]], "relaxed_in": "r²SCAN", "starting_structure": "a calculated one from the Alexandria database"}, "values": {"unscreened_plasma_energy_of_free_electrons_eV": 3.12, "least_unscreened_plasma_energy_over_polarisations_eV": 3.03, "polarisation_of_plasmon_and_onset": "none, as they are those of the mean ε", "lowest_plasmon_eV": 12.77, "interband_onset_eV": null, "reflectance_percent": {"450 nm": 38, "550 nm": 43, "633 nm": 50, "650 nm": 51}, "permittivity_at_633_nm": {"ε1": -2.6, "ε2": 11}, "interband_ε2": {"0.5 eV": 66, "0.75 eV": 57, "1 eV": 30, "1.25 eV": 19, "1.5 eV": 16, "2 eV": 10, "3 eV": 10, "5 eV": 7.1}, "plasmonic_quality_−ε1/ε2_at_633_nm": 0.24, "colour_CIELAB": {"L*": 72, "a*": 5, "b*": 7, "C*": 8}, "sunlight_absorbed_by_an_opaque_piece_percent": 45, "daylight_through_a_10_nm_film_percent": 43, "width_of_hyperbolic_range_eV": 0.0, "absorption_of_a_small_sphere_in_water_um2_per_um3": {"400 to 700 nm": 22, "700 to 1350 nm": 7.6}, "mean_interband_ε2_from_800_to_2500_nm": 35}, "ground_state": {"method": "r²SCAN", "program": "dft", "energy_above_hull_meV_per_atom": 79, "magnetic_order": "none"}, "notes_on_the_results": {"notes": ["The free electrons' plasma energy is 3.12 eV (3.3 along a, 3.0 along b and 3.1 along c). The mean ε₁ first rises through zero at 2.28 eV, but with an ε₂ of 9.1 that is too damped to count as a plasmon. The lowest zero that is sharp, or has little loss, is the plasmon at 12.77 eV.", "The mean ε₂ of the transitions between bands is already over 1 at 0.3 eV, the lowest energy that is looked at, so no onset is given. A clear window, in which it stays under 1 just above the plasmon, is looked for only where the plasmon lies under 5 eV.", "At 633 nm, by axis, ε is −6.6 + 11i along a, 3.0 + 11i along b and −4.0 + 10i along c. Depending on the polarisation, it reflects 59% along a, 39% along b and 52% along c, a contrast of 20 points.", "The absorption of a small sphere of it in water has no strong, clear peak between 0.5 and 5 eV, but rises to 57 μm² per μm³ by 5 eV. The sphere's plasmon needs ε₁ near −3.5 and a small ε₂.", "From 1.58 eV to 2.65 eV, ε₁ is negative for one polarisation and positive for another, and that is the widest of several such stretches. But to count as hyperbolic it has to be larger in size than ε₂ in both, and no such range is 0.05 eV wide. Within that stretch it comes nearest at 2.18 eV, where ε is −3.5 + 9.9i along a, 3.6 + 10i along b and −2.2 + 8.0i along c."]}, "run_times": {"this_property": ["r²SCAN single point with independent-particle optics (18 atoms, 160 k-points, 80-point k-mesh for the optics, 310 bands, k·p interpolation between the k-points): 2.1 min on 16 vCPUs (Intel Xeon)."]}}